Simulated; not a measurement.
{"material": "Fm-3m Pd(110) on P-62m TaN(10-11)", "family": "joints between two conductors", "design": {"substrate": "TaN", "film": "Pd", "fit": 1}, "method": "One abrupt interface between two stoichiometric slabs in vacuum, at 0 K, with the film strained to the substrate. Indices are on the axes of each space group's standard setting. Each crystal was relaxed beforehand in r²SCAN+rVV10 in VASP. The learned potential PET-MAD ranked its faces and endings, and with D3 chose the arrangement, and but for magnetic metals and some other magnets set the film's thinning and inner displacements and each slab's far face, which DFT holds as they are. r²SCAN+rVV10 in our DFT code (PAW, 480 eV, dipole correction) relaxed up to 6 Å on each side of the interface, and the same atoms of each slab alone, for up to three pairs of endings. The values are those of the pair with the highest work of separation less the cost of its two cuts, which is the potential's less what the bare slabs gain in DFT.", "check_against_measurements": {"summary": "The works were compared with published values for 30 pairs. The 6 pairs of solid elements, whose values rest on estimated surface energies, were 0.27 J/m² off (root mean square), but the 24 of a metal on a carbide, nitride or boride, mostly measured as liquid drops and then raised by 28% (the median by which the solid metals' calculated surface energies exceed their liquids' measured surface tensions), were 1.3 J/m² too high on average, and their differences hardly beat predicting none (1.15 against 1.26 J/m²). The work functions of 41 faces, nearly all of elements, were 0.31 eV off, and 0.11 eV too low on average. Works between other compounds, and the distance, are unchecked. About a fifth of the library was added after this comparison: most of its magnets, ordered alloys and semimetals, every crystal of over 24 atoms, and those with Pr, Nd or a noble gas.", "properties": {"work of separation": {"bar": "missed, with an error in a change of 1.18 J/m², against a bar of 0.45 and 1.44 for predicting no change", "least_change_taken_as_resolved": "1.45 J/m²"}, "contact potential": {"bar": "missed, with an error in a change of 0.41 eV, against a bar of 0.30 and 0.82 for predicting no change", "least_change_taken_as_resolved": "0.45 eV"}}}, "warnings": ["Nothing tests how far the two crystals would react in time, or whether this interface could be grown. Other faces, endings or oxygen contents can give very different values."], "substrate": {"formula": "TaN", "space_group": "P-62m", "lattice_lengths_A": [5.193, 5.193, 2.905], "face": "(10-11)", "cells_in_the_ending": 1, "outer_planes_before_relaxing": "N, Ta at 0.6 Å, TaN at 1.0 Å, Ta at 1.4 Å", "on_the_relaxed_bare_face": "each element's outermost atom lies at a depth of 0.0 Å for N and 0.6 Å for Ta", "bare_work_function_eV": 4.09}, "film": {"formula": "Pd", "space_group": "Fm-3m", "lattice_lengths_A": [3.897, 3.897, 3.897], "face": "(110)", "cells_in_the_ending": 1, "outer_planes_before_relaxing": "Pd, Pd at 1.4 Å, Pd at 2.8 Å", "note": "The lattice lengths are the unstrained crystal's, and the bare levels the strained film's.", "bare_work_function_eV": 4.95}, "fit": "8 cells of Pd(110) on 3 of TaN(10-11), with [1-12] along [1-10-1], in 83.4 Å² and 162 atoms; the film is strained by −0.1% and −2.9% in the plane and +1.7% along its normal", "values": {"work_of_separation_J_per_m2": 3.51, "shortest_distance_across_A": 1.95, "contact_potential_eV": 0.86}, "standard_errors": {}, "definitions": {"work_of_separation_J_per_m2": "The energy to part the interface into two relaxed slabs, with the film still strained.", "shortest_distance_across_A": "The shortest distance between an atom of the substrate and one of the film.", "contact_potential_eV": "The film's work function less the substrate's, on the bare faces that join."}, "search": ["the learned potential PET-MAD, with D3's dispersion, relaxed 32 placings, and has a work of separation of 3.51 J/m² for this one", "TaN ends, before relaxing and in one cell of its face, in N, Ta at 0.6 Å, TaN at 1.0 Å, Ta at 1.4 Å"], "other_endings": [], "bonding": "shortest distance across 1.95 Å (Pd–N, the film's atom first); contacts within 1.17 times their covalent radii and 0.7 Å of both atoms' shortest: Pd–N 3.6 per nm² at 1.95–2.11 Å, Pd–Ta 16.8 per nm² at 2.42–3.20 Å", "structure": {"cell_A": [[7.789, 5.354, 0.0], [-7.789, 5.354, 0.0], [0.0, 0.0, 38.4]], "symbols": "N Ta Ta N Ta N N Ta Ta N Ta N N Ta Ta N Ta N N Ta Ta N Ta N N Ta Ta N Ta N N Ta Ta N Ta N N Ta Ta N Ta N N Ta Ta N Ta N N Ta Ta N Ta N N Ta Ta N Ta N N Ta Ta N Ta N N Ta Ta N Ta N N Ta Ta N Ta N N Ta Ta N Ta N N Ta Ta N Ta N Pd Pd Pd Pd Pd Pd Pd Pd Pd Pd Pd Pd Pd Pd Pd Pd Pd Pd Pd Pd Pd Pd Pd Pd Pd Pd Pd Pd Pd Pd Pd Pd Pd Pd Pd Pd Pd Pd Pd Pd Pd Pd Pd Pd Pd Pd Pd Pd Pd Pd Pd Pd Pd Pd Pd Pd Pd Pd Pd Pd Pd Pd Pd Pd Pd Pd Pd Pd Pd Pd Pd Pd", "substrate_atoms": 90, "positions_from_the_learned_potential_A": [[-4.22, 4.71, 7.17], [2.64, 8.43, 7.77], [-0.0, 6.19, 8.05], [-2.0, 6.37, 7.96], [0.02, 9.72, 8.43], [0.99, 7.75, 8.97], [-4.18, 3.25, 9.54], [2.59, 6.77, 10.07], [-5.2, 4.75, 10.47], [0.56, 10.08, 10.47], [0.0, 8.03, 10.87], [1.01, 6.21, 11.43], [-1.58, 7.04, 11.97], [-0.0, 10.55, 12.52], [2.6, 8.51, 12.92], [0.56, 8.51, 12.92], [-0.01, 6.47, 13.33], [-4.18, 4.63, 13.86], [-1.59, 5.46, 14.42], [-0.02, 9.0, 14.99], [2.58, 6.95, 15.33], [0.56, 6.95, 15.37], [-5.2, 4.88, 15.74], [-4.18, 3.06, 16.28], [0.94, 9.29, 16.94], [-0.04, 7.35, 17.4], [-2.63, 5.36, 17.9], [-4.58, 5.32, 17.7], [2.57, 8.63, 18.13], [-1.71, 6.99, 18.53], [6.16, 4.71, 7.17], [-2.56, 8.43, 7.77], [-5.2, 6.19, 8.05], [0.6, 1.02, 7.96], [2.62, 4.36, 8.43], [-4.2, 7.75, 8.97], [-1.59, 8.6, 9.54], [-2.6, 6.77, 10.07], [5.18, 4.75, 10.47], [3.16, 4.73, 10.47], [2.6, 2.68, 10.87], [-4.18, 6.21, 11.43], [1.01, 1.68, 11.97], [2.6, 5.2, 12.52], [-2.6, 8.51, 12.92], [3.15, 3.15, 12.92], [-5.2, 6.46, 13.32], [6.2, 4.63, 13.86], [-6.8, 5.47, 14.42], [2.59, 3.64, 14.96], [-2.59, 6.94, 15.37], [-4.61, 6.93, 15.34], [5.18, 4.87, 15.74], [-1.63, 8.43, 16.34], [3.56, 3.93, 16.86], [2.6, 1.98, 17.36], [-0.06, 0.09, 17.97], [5.73, 5.33, 17.71], [-2.71, 8.72, 18.26], [1.07, 1.58, 18.65], [0.97, 4.71, 7.17], [0.04, 3.07, 7.77], [5.19, 6.19, 8.05], [3.2, 6.37, 7.96], [-2.57, 4.36, 8.43], [-1.61, 2.4, 8.97], [1.01, 3.25, 9.54], [-0.0, 1.42, 10.07], [-0.01, 4.75, 10.47], [-2.04, 4.73, 10.47], [-2.59, 2.68, 10.87], [6.21, 6.21, 11.43], [3.61, 7.04, 11.97], [-2.6, 5.2, 12.52], [0.0, 3.15, 12.92], [-2.04, 3.15, 12.92], [5.19, 6.46, 13.33], [1.01, 4.63, 13.87], [3.6, 5.47, 14.4], [-2.59, 3.62, 14.97], [0.0, 1.6, 15.38], [-2.02, 1.57, 15.36], [-0.01, 4.88, 15.77], [1.02, 3.07, 16.32], [-1.61, 3.88, 16.91], [-2.57, 1.96, 17.42], [2.52, 5.45, 17.82], [0.54, 5.36, 17.75], [0.03, 3.3, 18.28], [3.59, 6.94, 18.57], [-1.32, 1.62, 31.23], [-7.17, 5.64, 29.93], [-1.33, 1.62, 28.5], [-7.17, 5.64, 27.1], [-1.33, 1.62, 25.73], [-7.19, 5.65, 24.35], [-1.36, 1.64, 22.89], [-7.2, 5.72, 21.59], [-1.42, 1.66, 20.01], [2.57, 4.3, 31.23], [-3.27, 8.31, 29.93], [2.57, 4.3, 28.5], [-3.27, 8.31, 27.1], [2.57, 4.3, 25.73], [-3.29, 8.32, 24.31], [2.59, 4.27, 22.87], [-3.24, 8.32, 21.42], [2.62, 4.21, 20.01], [-1.32, 9.65, 31.23], [0.62, 8.31, 29.93], [-1.33, 9.65, 28.5], [0.62, 8.31, 27.1], [-1.33, 9.65, 25.73], [0.62, 8.32, 24.38], [-1.34, 9.66, 22.93], [0.67, 8.32, 21.69], [-1.1, 9.64, 20.14], [-5.22, 4.3, 31.23], [-3.27, 2.96, 29.93], [-5.22, 4.3, 28.5], [-3.27, 2.96, 27.1], [-5.22, 4.3, 25.73], [-3.26, 2.96, 24.35], [-5.21, 4.32, 23.02], [-3.32, 2.95, 21.54], [-5.31, 4.36, 20.31], [-5.22, 6.97, 31.23], [-3.27, 5.64, 29.93], [-5.22, 6.98, 28.5], [-3.27, 5.64, 27.1], [-5.22, 6.98, 25.73], [-3.27, 5.64, 24.35], [-5.23, 7.0, 22.92], [-3.31, 5.67, 21.55], [-5.21, 6.97, 20.08], [-1.32, 6.97, 31.23], [0.62, 5.64, 29.93], [-1.33, 6.98, 28.5], [0.62, 5.64, 27.1], [-1.33, 6.98, 25.73], [0.63, 5.62, 24.35], [-1.33, 6.98, 23.0], [0.65, 5.56, 21.59], [-1.17, 6.96, 20.39], [2.57, 6.97, 31.23], [4.52, 5.64, 29.93], [2.57, 6.98, 28.5], [4.52, 5.64, 27.1], [2.57, 6.98, 25.73], [4.52, 5.63, 24.32], [2.6, 6.95, 22.99], [4.55, 5.6, 21.45], [2.46, 6.93, 20.26], [-1.32, 4.3, 31.23], [0.62, 2.96, 29.93], [-1.33, 4.3, 28.5], [0.62, 2.96, 27.1], [-1.33, 4.3, 25.73], [0.62, 2.96, 24.29], [-1.35, 4.3, 22.92], [0.56, 2.99, 21.41], [-1.51, 4.32, 20.11]], "relaxed_positions_A": [[-4.22, 4.71, 7.17], [2.64, 8.43, 7.77], [-0.0, 6.19, 8.05], [-2.0, 6.37, 7.96], [0.02, 9.72, 8.43], [0.99, 7.75, 8.97], [-4.18, 3.25, 9.54], [2.59, 6.77, 10.07], [-5.2, 4.75, 10.47], [0.56, 10.08, 10.47], [0.0, 8.03, 10.87], [1.01, 6.21, 11.43], [-1.58, 7.04, 11.97], [0.0, 10.55, 12.52], [2.6, 8.51, 12.92], [0.56, 8.51, 12.92], [-0.01, 6.46, 13.33], [-4.17, 4.63, 13.86], [-1.58, 5.45, 14.4], [-0.02, 8.98, 14.99], [2.59, 6.95, 15.33], [0.55, 6.94, 15.36], [-5.2, 4.87, 15.75], [-4.16, 3.06, 16.27], [0.96, 9.26, 16.92], [-0.04, 7.33, 17.41], [-2.64, 5.36, 17.82], [-4.61, 5.33, 17.67], [2.6, 8.65, 18.15], [-1.71, 6.97, 18.51], [6.16, 4.71, 7.17], [-2.56, 8.43, 7.77], [-5.2, 6.19, 8.05], [0.6, 1.02, 7.96], [2.62, 4.36, 8.43], [-4.2, 7.75, 8.97], [-1.59, 8.6, 9.54], [-2.6, 6.77, 10.07], [5.18, 4.75, 10.47], [3.16, 4.73, 10.47], [2.6, 2.68, 10.87], [-4.18, 6.21, 11.43], [1.01, 1.68, 11.97], [2.6, 5.2, 12.52], [-2.6, 8.51, 12.92], [3.15, 3.15, 12.92], [-5.2, 6.46, 13.32], [6.21, 4.63, 13.87], [-6.79, 5.46, 14.41], [2.59, 3.63, 14.96], [-2.59, 6.93, 15.35], [-4.62, 6.92, 15.33], [5.18, 4.87, 15.77], [-1.61, 8.42, 16.34], [3.57, 3.91, 16.83], [2.6, 1.98, 17.38], [-0.04, 0.09, 17.92], [5.73, 5.33, 17.72], [-2.71, 8.7, 18.29], [1.05, 1.61, 18.63], [0.97, 4.71, 7.17], [0.04, 3.07, 7.77], [5.19, 6.19, 8.05], [3.2, 6.37, 7.96], [-2.57, 4.36, 8.43], [-1.61, 2.4, 8.97], [1.01, 3.25, 9.54], [-0.0, 1.42, 10.07], [-0.01, 4.75, 10.47], [-2.04, 4.73, 10.47], [-2.59, 2.68, 10.87], [6.21, 6.21, 11.43], [3.61, 7.04, 11.97], [-2.6, 5.2, 12.52], [0.0, 3.15, 12.92], [-2.04, 3.15, 12.92], [5.19, 6.46, 13.33], [1.02, 4.64, 13.87], [3.61, 5.46, 14.39], [-2.59, 3.61, 14.97], [0.01, 1.59, 15.38], [-2.02, 1.57, 15.36], [-0.0, 4.87, 15.78], [1.03, 3.07, 16.33], [-1.59, 3.87, 16.88], [-2.58, 1.97, 17.44], [2.54, 5.46, 17.76], [0.54, 5.37, 17.73], [0.03, 3.33, 18.31], [3.59, 6.95, 18.55], [-1.33, 1.61, 31.24], [-7.17, 5.63, 29.94], [-1.33, 1.62, 28.51], [-7.17, 5.63, 27.12], [-1.33, 1.62, 25.75], [-7.2, 5.64, 24.35], [-1.37, 1.63, 22.88], [-7.21, 5.71, 21.61], [-1.42, 1.67, 20.03], [2.56, 4.29, 31.24], [-3.28, 8.31, 29.94], [2.56, 4.29, 28.51], [-3.28, 8.31, 27.12], [2.56, 4.29, 25.75], [-3.3, 8.31, 24.32], [2.59, 4.26, 22.84], [-3.23, 8.3, 21.42], [2.7, 4.15, 19.91], [-1.33, 9.64, 31.24], [0.62, 8.31, 29.94], [-1.33, 9.65, 28.51], [0.61, 8.31, 27.12], [-1.33, 9.65, 25.75], [0.61, 8.31, 24.38], [-1.36, 9.65, 22.92], [0.65, 8.3, 21.69], [-1.08, 9.63, 20.11], [-5.22, 4.29, 31.24], [-3.28, 2.95, 29.94], [-5.23, 4.29, 28.51], [-3.28, 2.95, 27.12], [-5.23, 4.29, 25.75], [-3.26, 2.95, 24.35], [-5.22, 4.31, 23.04], [-3.34, 2.94, 21.55], [-5.34, 4.34, 20.33], [-5.22, 6.97, 31.24], [-3.28, 5.63, 29.94], [-5.23, 6.97, 28.51], [-3.28, 5.63, 27.12], [-5.23, 6.97, 25.75], [-3.27, 5.64, 24.36], [-5.24, 7.0, 22.92], [-3.31, 5.65, 21.58], [-5.22, 6.93, 20.1], [-1.33, 6.97, 31.24], [0.62, 5.63, 29.94], [-1.33, 6.97, 28.51], [0.61, 5.63, 27.12], [-1.33, 6.97, 25.75], [0.63, 5.62, 24.34], [-1.33, 6.96, 23.0], [0.65, 5.56, 21.59], [-1.19, 6.93, 20.38], [2.56, 6.97, 31.24], [4.51, 5.63, 29.94], [2.56, 6.97, 28.51], [4.51, 5.63, 27.12], [2.56, 6.97, 25.75], [4.51, 5.62, 24.33], [2.59, 6.94, 22.98], [4.53, 5.59, 21.42], [2.45, 6.9, 20.25], [-1.33, 4.29, 31.24], [0.62, 2.95, 29.94], [-1.33, 4.29, 28.51], [0.61, 2.95, 27.12], [-1.33, 4.29, 25.75], [0.61, 2.96, 24.28], [-1.34, 4.28, 22.9], [0.57, 3.0, 21.34], [-1.55, 4.31, 20.07]], "largest_force_eV_per_A": 0.045}, "run_times": ["structure search with the learned potential PET-MAD and D3 (162 atoms): 310 s on 16 vCPUs (AMD EPYC).", "r²SCAN+rVV10 relaxation of a slab in our DFT code, 3 runs (72 to 162 atoms): 49 to 800 s each on 16 vCPUs (AMD EPYC, Intel Xeon).", "r²SCAN+rVV10 single point of a slab in our DFT code, 3 runs (72 to 162 atoms): 66 to 475 s each on 16 vCPUs (AMD EPYC, Intel Xeon)."]}